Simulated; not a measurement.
{"formula": "BeS", "space_group": "R3m", "property": "point defect", "of": {"defect": "interstitial Cu"}, "method": {"name": "r²SCAN supercell at one k-point, searched from several starting structures in PBEsol, corrected for its size, and set against HSE06's band edges", "program": "VASP 6.6.1, with our DFT code for the band edges and the permittivity, and pydefect 0.10.1 for the correction", "known_error": "Twenty-nine levels of Ti to Cu, nearly all in tetrahedral semiconductors, were 0.2 eV from measured ones on average, but both in gaps of over 3.5 eV were 0.8 too high; formation energies were 0.5 eV off for Schottky and Frenkel pairs, nearly all in halides, and a like calculation of neutral oxygen vacancies was 0.8 eV off."}, "notes": ["Each charge's spin was chosen at a k-point that splits degenerate levels, and in PBEsol unless another came close there, so a higher one may be the true one. Only its likeliest places were calculated, so a lower one may have been missed. Only the nearest neighbours are listed, so longer bonds may be left out.", "The remaining notes are on the crystal's structure and ground state.", "The gap in r²SCAN is typically 20 to 30% too narrow, by our tests."], "caution": "Some of these results are doubtful; see the notes after them.", "values": {"stable_charges": null, "transition_levels": null, "formation_energy_with_fermi_level_at_valence_band_top_eV": null, "formation_energy_with_fermi_level_in_mid_gap_eV": null}, "structure": {"cell": {"a": 3.442, "c": 168.76}, "sites": [["Be", "3a", 0, 0, 0], ["Be", "3a", 0, 0, 0.0334], ["Be", "3a", 0, 0, 0.0668], ["Be", "3a", 0, 0, 0.1168], ["Be", "3a", 0, 0, 0.1668], ["Be", "3a", 0, 0, 0.2167], ["Be", "3a", 0, 0, 0.2667], ["Be", "3a", 0, 0, 0.3167], ["Be", "3a", 0, 0, 0.3834], ["Be", "3a", 0, 0, 0.4335], ["Be", "3a", 0, 0, 0.4834], ["Be", "3a", 0, 0, 0.5334], ["Be", "3a", 0, 0, 0.5834], ["Be", "3a", 0, 0, 0.6334], ["Be", "3a", 0, 0, 0.6834], ["Be", "3a", 0, 0, 0.7501], ["Be", "3a", 0, 0, 0.8001], ["Be", "3a", 0, 0, 0.8501], ["Be", "3a", 0, 0, 0.9001], ["Be", "3a", 0, 0, 0.95], ["S", "3a", 0, 0, 0.0125], ["S", "3a", 0, 0, 0.0459], ["S", "3a", 0, 0, 0.0793], ["S", "3a", 0, 0, 0.1293], ["S", "3a", 0, 0, 0.1793], ["S", "3a", 0, 0, 0.2292], ["S", "3a", 0, 0, 0.2792], ["S", "3a", 0, 0, 0.3292], ["S", "3a", 0, 0, 0.396], ["S", "3a", 0, 0, 0.446], ["S", "3a", 0, 0, 0.4959], ["S", "3a", 0, 0, 0.5459], ["S", "3a", 0, 0, 0.5959], ["S", "3a", 0, 0, 0.6458], ["S", "3a", 0, 0, 0.6959], ["S", "3a", 0, 0, 0.7626], ["S", "3a", 0, 0, 0.8126], ["S", "3a", 0, 0, 0.8626], ["S", "3a", 0, 0, 0.9126], ["S", "3a", 0, 0, 0.9625]], "relaxed_in": "r²SCAN", "starting_structure": "a guess, made by putting other elements into another crystal's structure, and relaxing or resizing it with learned potentials"}, "ground_state": {"method": "r²SCAN", "program": "our DFT code", "energy_above_hull_meV_per_atom": 0, "magnetic_order": "none"}, "notes_on_the_results": {"notes": ["Charges from +3 to −1 were calculated, in a supercell of 640 atoms whose images lie 13.8 Å apart. There, at one mean-value k-point, away from Γ, VASP relaxed 13 defect structures with PBEsol, and then, with r²SCAN, the best at each charge that the defect held. A relaxation stops, often at its first step in the second functional, once it is predicted to gain under 4 meV more in the first or 8 meV in the second, and that gain is counted. One that runs out of steps may have up to 50 meV left. The size correction (after Kumagai and Oba) uses a static permittivity of 7.1.", "The band edges are HSE06's, by our DFT code, 4.1 eV apart. Aligned by the mean electrostatic potential, HSE06's valence-band top lies 0.45 eV below r²SCAN's, and its conduction-band bottom 0.04 eV above r²SCAN's, whose gap is 3.61 eV with the supercell's settings. Unless it is said below, a deep level stays put while those edges move, so its depth changes by that edge's shift.", "The defect's levels aren't settled, since at a charge of −1 a run didn't finish or didn't settle.", "The study goes on without counting those runs of the defect, so none of the numbers below is settled. That leaves no calculated state at a charge of −1, though one there may be stable. It may lie far lower, so any formation energy below may be far too high, and any charge beyond those that were calculated is a guess. As the Fermi level rises through the gap, the defect's charge goes from +1 to 0. (+1/0) lies 3.84 eV above the valence-band top and 0.26 eV below the conduction-band bottom.", "At a charge of +1, it has 4 S at 2.20 Å and 6 Be at 2.50 to 2.55 Å. At a charge of 0, with one unpaired electron and 37% of the atoms' spin on one Cu, it has 3 S at 2.29 Å and 6 Be at 2.32 to 2.62 Å.", "Formation energy, not settled: 2.48 eV with the Fermi level in mid-gap (0.43 eV at the valence-band top and 4.28 eV at the conduction-band bottom), under the conditions of growth that favour the defect most, with a chemical potential, counted from the element at 0 K, of 0.00 eV for Cu, in equilibrium with elemental Cu.", "At a charge of 0 the defect can capture a hole from the valence-band top, which frees 3.84 eV. Its luminescence isn't settled, since its levels aren't, so these numbers are only for information. The atoms then rearrange, by 20.9 amu^½ Å in mass-weighted distance, and give 0.42 eV to phonons, so the emission peaks at 3.42 eV. An atom moves by 1.5 Å or more, so that distance is too long if a like site lies nearer. By the forces that set off that motion, the phonons' mean energy is 69 meV, and so the Huang–Rhys factor is 6.2. That makes the band 0.40 eV wide at half its height in the cold, and 0.43 eV at 300 K. The two states' parabolas cross 6.9 eV up, which is the classical barrier to capture without light. Any error in HSE06's gap passes into these energies.", "At a charge of −1 at least one starting structure didn't settle, or rearranged the whole cell, and is left out. Where Cu has a partly filled d or f shell, its levels are less sure, since r²SCAN misplaces such a shell. Not every starting structure settled in the search for a distortion that traps an electron at a charge of +1, so a lower state at a charge of 0 may have been missed.", "Another form of this crystal is 1 meV per atom lower, so this one may be unstable to a distortion that this supercell can't hold."]}, "run_times": {"this_property": ["Our DFT code, r²SCAN single point (40 atoms, 49 k-points): 8 s on 16 vCPUs (Intel Xeon).", "Our DFT code, HSE06 single point with band energies (40 atoms, 49 k-points, bands at 1 k-point): 2.0 min on 32 vCPUs (Intel Xeon).", "Our DFT code, r²SCAN single point with band energies (40 atoms, 100 k-points, bands at 4 k-points): 27 s on 16 vCPUs (Intel Xeon).", "Our DFT code, r²SCAN DFPT Γ-point phonons, permittivity and Born charges with their ground state (40 atoms, 49 k-points, 240-point k-mesh for the field's response in a reduced basis): 77 min on 16 vCPUs (Intel Xeon).", "pydefect, finite-size charge corrections, 12 runs: 9 to 19 s each on 4 vCPUs, summing to 2.5 min.", "Its runs, timed or not, include those on the perfect crystal, and any on an element, but not those behind its hull of competing phases."]}}